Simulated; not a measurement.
{"formula": "BaBiTe2F", "space_group": "P4/nmm", "property": "Bader charges", "method": {"name": "r²SCAN+rVV10, with Bader's analysis of the density", "program": "our DFT code", "known_error": "In our tests on over 100 crystals, our DFT code's and VASP's mean charges of an element differed by 0.01 e in the median, and by about 0.3 e at most, in perchlorates, where our DFT code's match a calculation with all the electrons."}, "notes": ["Sites are numbered by element in the order of the structure's list, and are given only where an element's atoms differ by 0.05 e or more.", "A Bader charge is not an oxidation state: in a salt it's usually smaller, and in an alloy it also counts how the atoms share the space.", "Our own script averages the atoms' charges, and gives any maximum of the density on a bond between two like atoms of a non-metal or metalloid to those atoms.", "The values leave out spin–orbit coupling.", "The remaining notes are on the crystal's structure and ground state.", "The ground state's two gaps alone don't show whether spin–orbit coupling has inverted the bands.", "Without spin–orbit coupling, the gap in r²SCAN+rVV10 of a compound of Pb, Bi or Po can be far wider than the real one, as it is in PbTe and Bi₂Te₃.", "With spin–orbit coupling a gap in r²SCAN+rVV10 is usually too narrow, unless the bands are inverted, so it needn't be nearer the real one than the gap without."], "values": {"mean_charges_e": {"Ba": 1.57, "Bi": 0.81, "Te": -0.76, "F": -0.86}, "charges_of_unlike_sites_e": {"Te1": -0.6, "Te2": -0.92}, "mean_basin_volumes_Å3": {"Ba": 25.5, "Bi": 28.1, "Te": 44.3, "F": 15.0}}, "structure": {"origin_choice": 2, "cell": {"a": 4.461, "c": 15.795}, "sites": [["Ba", "2c", 0.25, 0.25, 0.0919], ["Bi", "2c", 0.25, 0.25, 0.628], ["Te", "2c", 0.25, 0.25, 0.4026], ["Te", "2c", 0.25, 0.25, 0.8075], ["F", "2a", 0.75, 0.25, 0]], "relaxed_in": "r²SCAN+rVV10", "starting_structure": "a calculated one from the Alexandria database"}, "ground_state": {"method": "r²SCAN+rVV10", "program": "our DFT code", "energy_above_hull_meV_per_atom": 43, "magnetic_order": "none"}, "run_times": {"this_property": ["Our DFT code, r²SCAN+rVV10 single point with Bader charges (10 atoms, 144 k-points): 33 s on 4 vCPUs (AMD EPYC)."]}}